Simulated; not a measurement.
{"formula": "NiF3", "space_group": "R-3", "property": "phonon spectrum", "method": {"name": "harmonic phonons by finite displacements in r²SCAN+U", "program": "The DFT code for the forces and phonopy 4.13 for the interpolation, with our own scripts for the force constants and sums", "known_error": "In our tests of r²SCAN on magnetic insulators, mostly with a U, the highest optical frequency at Γ, without any longitudinal shift, was typically 1% from the measured one and at worst 35% (17 crystals), and the entropy, which lacks the spins' part, up to 22% too low (4)."}, "notes": ["The force constants are from frozen waves at 8 distinct wavevectors, on a superlattice that is at least 14 Å across.", "The LO–TO splitting is from Born charges and ε∞ found by perturbation theory with PBEsol+U, on the crystal as relaxed in PBEsol+U, with a U of 6.2 eV on Ni, so the longitudinal modes and the highest frequency are less sure than the rest.", "The optical frequencies at Γ are without the shift of the longitudinal modes.", "The sums over the modes are given whether or not the crystal survives to each temperature, and leave out anharmonicity, thermal expansion and the spins' part.", "An instability between the calculated wavevectors could be missed, as could a weak one to a uniform strain.", "The Debye temperature is that of a Debye spectrum with the same mean frequency, and can lie far from the usual one, which rests on the sound waves.", "The dispersion's lines are in the reciprocal axes of the conventional cell, and run from Γ up to the wave that doubles the primitive cell. A point with * is interpolated, which is least sure for the lowest branches, and can make a real mode imaginary. At ζ = 0 the longitudinal modes have their shift for that direction.", "Wavevectors q are in the reciprocal axes of the conventional cell.", "The remaining notes are on the crystal's structure and ground state.", "In our tests on five chlorides and bromides, the gap in r²SCAN with a U was up to 1.5 eV too narrow. We have tested no fluoride, whose gap may be several eV too narrow.", "r²SCAN+U can choose the wrong magnetic order, or give one to a crystal that really has none."], "structure": {"cell": {"a": 4.781, "c": 12.999}, "sites": [["Ni", "3a", 0, 0, 0], ["Ni", "3b", 0, 0, 0.5], ["F", "18f", 0.0211, 0.3692, 0.2462]], "relaxed_in": "r²SCAN+U (U = 2.4 eV on Ni)", "starting_structure": "a calculated one from the Materials Project"}, "values": {"has_imaginary_modes": false, "highest_frequency_cm-1": 671, "optical_frequencies_at_gamma_cm-1": [167, 167, 218, 218, 222, 232, 275, 275, 314, 327, 342, 342, 382, 417, 417, 516, 516, 538, 620, 620, 620], "highest_longitudinal_frequency_at_gamma_cm-1": 671, "frequencies_at_zone_boundary_cm-1": {"q = (0, 1/2, 1)": [100, 100, 142, 148, 157, 206, 207, 220, 227, 275, 278, 285, 320, 336, 345, 382, 416, 422, 515, 532, 540, 621, 627, 637], "q = (1/2, 0, 1/2)": [122, 132, 133, 144, 145, 173, 202, 228, 244, 275, 282, 323, 323, 335, 359, 378, 378, 399, 535, 538, 561, 608, 616, 662], "q = (0, 0, 3/2)": [129, 129, 131, 131, 166, 182, 218, 218, 263, 264, 264, 306, 341, 355, 363, 363, 383, 383, 538, 538, 557, 610, 610, 668]}, "dispersion_cm-1": {"(ζ, 0, 0)": {"ζ = 0": [0, 0, 0, 167, 167, 218, 222, 224, 232, 275, 285, 314, 327, 342, 342, 382, 417, 422, 516, 516, 538, 620, 620, 668], "ζ = 3/8*": [86, 104, 133, 147, 152, 185, 218, 225, 248, 260, 287, 304, 331, 347, 353, 364, 399, 407, 527, 532, 554, 613, 621, 657], "ζ = 3/4": [84, 124, 141, 145, 168, 179, 206, 226, 255, 263, 275, 311, 322, 346, 356, 370, 383, 414, 523, 538, 554, 613, 626, 653], "ζ = 9/8*": [87, 102, 141, 151, 157, 190, 213, 221, 262, 267, 272, 308, 326, 346, 360, 365, 392, 405, 526, 534, 552, 615, 619, 662], "ζ = 3/2": [100, 100, 142, 148, 157, 206, 207, 220, 227, 275, 278, 285, 320, 336, 345, 382, 416, 422, 515, 532, 540, 621, 627, 637]}, "(ζ, ζ, 0)": {"ζ = 0": [0, 0, 0, 167, 167, 218, 222, 224, 232, 275, 285, 314, 327, 342, 342, 382, 417, 422, 516, 516, 538, 620, 620, 668], "ζ = 1/6*": [60, 91, 104, 149, 159, 198, 216, 229, 247, 259, 291, 307, 328, 339, 355, 371, 399, 413, 521, 530, 552, 613, 624, 659], "ζ = 1/4": [86, 126, 137, 143, 158, 178, 212, 217, 255, 262, 286, 301, 332, 339, 358, 365, 393, 412, 524, 536, 557, 609, 627, 654], "ζ = 1/3*": [109, 123, 132, 155, 160, 172, 207, 214, 253, 270, 277, 296, 333, 337, 347, 369, 405, 413, 527, 532, 554, 612, 631, 647], "ζ = 1/2": [100, 100, 142, 148, 157, 206, 207, 220, 227, 275, 278, 285, 320, 336, 345, 382, 416, 422, 515, 532, 540, 621, 627, 637]}, "(0, 0, ζ)": {"ζ = 0": [0, 0, 0, 167, 167, 218, 218, 232, 241, 275, 275, 314, 327, 342, 342, 390, 417, 417, 516, 516, 538, 620, 620, 671], "ζ = 3/8*": [38, 38, 57, 165, 165, 216, 218, 218, 258, 274, 274, 312, 326, 343, 343, 386, 413, 413, 519, 519, 541, 619, 619, 670], "ζ = 3/4*": [73, 73, 108, 159, 159, 200, 218, 218, 271, 271, 271, 309, 325, 348, 348, 375, 403, 403, 526, 526, 549, 617, 617, 668], "ζ = 9/8*": [105, 105, 147, 148, 148, 189, 218, 218, 266, 266, 268, 307, 333, 357, 357, 363, 390, 390, 534, 534, 555, 613, 613, 668], "ζ = 3/2": [129, 129, 131, 131, 166, 182, 218, 218, 263, 264, 264, 306, 341, 355, 363, 363, 383, 383, 538, 538, 557, 610, 610, 668]}}, "density_of_states": {"bin_width_cm-1": 40, "percent_of_modes": [0, 2, 6, 11, 7, 9, 10, 7, 12, 7, 6, 0, 1, 12, 0, 9, 4]}, "mean_frequency_cm-1": 336, "mean_frequency_by_element_cm-1": {"Ni": 312, "F": 343}, "debye_temperature_of_the_mean_frequency_K": 644, "widest_gap_cm-1": 93, "branch_groups": [{"branches": 18, "range_cm-1": [0, 422], "kinetic_energy_percent": {"F": 74, "Ni": 26}}, {"branches": 3, "range_cm-1": [515, 561], "kinetic_energy_percent": {"F": 98}}, {"branches": 3, "range_cm-1": [608, 671], "kinetic_energy_percent": {"F": 60, "Ni": 40}}], "zero_point_energy_meV_per_atom": 62.4, "vibrational_free_energy_meV_per_atom": {"50 K": 62, "100 K": 61, "200 K": 52, "298 K": 36, "600 K": -51, "1000 K": -223}, "vibrational_entropy_J_per_K_mol_atoms": {"50 K": 0.9, "100 K": 4.3, "200 K": 12.4, "298 K": 19.6, "600 K": 34.8, "1000 K": 47.1}, "isochoric_heat_capacity_J_per_K_mol_atoms": {"50 K": 2.4, "100 K": 7.9, "200 K": 15.8, "298 K": 19.7, "600 K": 23.4, "1000 K": 24.4}, "isochoric_specific_heat_at_298_K_J_per_g_K": 0.681, "mean_on_site_force_constant_N_per_m": {"Ni": 458, "F": 161}, "rms_displacement_along_one_axis_at_298_K_Å": {"Ni": 0.072, "F": 0.096}, "rms_displacement_along_one_axis_at_0_K_Å": {"Ni": 0.037, "F": 0.059}, "rms_displacement_by_axis_at_298_K_Å": {"Ni": {"c": 0.069, "perpendicular to c": 0.073}, "F": {"c": 0.099, "perpendicular to c": 0.095}}}, "ground_state": {"method": "r²SCAN+U", "program": "dft", "energy_above_hull_meV_per_atom": 0, "magnetic_order": "ferromagnetic"}, "notes_on_the_results": {"notes": ["The zone's boundary is listed only where a wave doubles the cell. The softest mode there has 55% of its kinetic energy on Ni and 45% on F, and moves the atoms mostly perpendicular to c.", "The forces are those of its calculated ferromagnetic order at 0 K."]}, "run_times": {"this_property": ["r²SCAN+U single point, 91 runs (spin-polarised): from 11 s (8 atoms, 288 k-points) to 60 s (32 atoms, 72 k-points) on 16 vCPUs (AMD EPYC), summing to 58 min.", "PBEsol+U single point, 2 runs (8 atoms, spin-polarised): 9 s (100 k-points) and 16 s (448 k-points) on 4 vCPUs (AMD EPYC).", "PBEsol+U relaxation (8 atoms, 100 k-points, spin-polarised, 8 steps): 13 s on 4 vCPUs (AMD EPYC).", "PBEsol+U single point with band energies, 2 runs (8 atoms, 448 k-points, spin-polarised): 18 s (bands at 52 k-points) and 27 s (bands at 146 k-points) on 4 vCPUs (AMD EPYC).", "PBEsol+U DFPT permittivity and Born charges with their ground state (8 atoms, 320 k-points, 384-point k-mesh for the field's response in a reduced basis, 960-point k-mesh for the sum of the electric susceptibility, spin-polarised): 2.4 min on 16 vCPUs (AMD EPYC).", "phonopy, phonon spectrum and thermal properties from given force constants (8 atoms): 5 s on 4 vCPUs (AMD EPYC).", "phonopy, phonon density of states from given force constants (8 atoms): 4 s on 4 vCPUs (AMD EPYC).", "phonopy, phonon dispersion from given force constants (8 atoms): 2 s on 4 vCPUs (AMD EPYC).", "Together these used 16 vCPU-hours."]}}